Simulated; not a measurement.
{"formula": "Sr5Sn4", "space_group": "C2/m", "property": "relaxed structure and formation energy", "method": {"name": "r²SCAN", "program": "dft", "known_error": "On alloys and other crystals with few anions or none in our tests, it missed measured formation enthalpies by 0.05 eV per atom and volumes by 1.5% on average. Its competing phases and elements may have used any of our builds. Put on one zero, their energies agreed within 0.13 meV per atom in nine of ten, but about one magnetic run in fifty ended in another state."}, "notes": ["A learned potential took the relaxation's first steps, and DFT finished it. No distortion of lower symmetry was looked for, except any that an order of spins or orbitals brings, so the crystal may be unstable against one.", "The values with spin–orbit coupling rest on a further run, with no atom moved. All the others leave it out.", "The hull is built from a list of measured and predicted phases of these elements, in the same method. Most of those were relaxed by a learned potential and then loosely by DFT, which in a few left the potential's cell as it was.", "The states at the Fermi level are averaged over about 0.1 eV.", "A label such as Sr1 counts that element's sites, in the structure's order.", "The formation energy is relative to fcc Sr (ferromagnetic in r²SCAN, unlike the real metal; the moments lower that metal by about 8 meV per Sr atom) and grey Sn.", "r²SCAN puts grey tin, the reference for Sn, about 0.1 eV per atom too far below white tin, the metal (against the real difference in Mehl et al., arXiv:2010.07168). So a metal's formation energy can be about 0.1 eV too high for each Sn atom, as our fit to measured intermetallics also finds, with a wide scatter. That changes its energy above the hull only where elemental Sn is a competing phase."], "values": {"formation_energy_eV_per_atom": -0.757, "energy_above_hull_meV_per_atom": 24, "cohesive_energy_eV_per_atom": 3.2, "band_gap_eV": 0.0, "states_at_fermi_level_per_eV_per_atom": 0.27, "unenhanced_sommerfeld_coefficient_mJ_per_K2_per_mol_of_atoms": 0.64, "density_g_per_cm3": 4.68, "volume_Å3_per_atom": 35.98, "magnetic_order": "none", "formation_energy_with_spin_orbit_eV_per_atom": -0.758, "band_gap_with_spin_orbit_eV": 0.0, "states_at_fermi_level_with_spin_orbit_per_eV_per_atom": 0.28, "dimensions_of_bonding": 3, "is_polar": false, "nearest_neighbours_Å": {"Sn–Sn": 2.95, "Sr–Sn": 3.35}, "neighbours": {"Sr1": "4 Sn at 3.35 Å and 8 Sr (4 at 3.94, 2 at 4.08 and 2 at 4.16 Å)", "Sr2": "7 Sn at 3.44 to 3.62 Å and 3 Sr (1 at 3.88, 1 at 3.90 and 1 at 4.16 Å)", "Sr3": "6 Sn at 3.47 to 3.71 Å and 4 Sr (1 at 3.88, 2 at 3.94 and 1 at 4.08 Å)", "Sn1": "2 Sn at 2.95 and 2.99 Å (104° apart) and 7 Sr at 3.44 to 3.62 Å", "Sn2": "1 Sn at 2.95 Å and 8 Sr at 3.35 to 3.71 Å"}, "lowest_mixture_of_other_formulas": [{"formula": "SrSn", "space_group": "Cmcm", "share_of_atoms": 0.667, "formation_energy_eV_per_atom": -0.795, "structure_is_from": "the Materials Project"}, {"formula": "Sr2Sn", "space_group": "Pnma", "share_of_atoms": 0.333, "formation_energy_eV_per_atom": -0.753, "structure_is_from": "the Materials Project"}], "energy_above_that_mixture_meV_per_atom": 24}, "structure": {"cell": {"a": 11.964, "b": 5.159, "c": 11.306, "beta": 111.88}, "sites": [["Sr", "2a", 0, 0, 0], ["Sr", "4i", 0.096, 0, 0.3935], ["Sr", "4i", 0.2429, 0, 0.8251], ["Sn", "4i", 0.3822, 0, 0.3893], ["Sn", "4i", 0.4505, 0, 0.1637]], "relaxed_in": "r²SCAN", "before_relaxation": {"source": "a calculated one from the Alexandria database", "space_group": "C2/m", "cell": {"a": 12.063, "b": 5.162, "c": 11.298, "beta": 111.89}, "sites": [["Sr", "2a", 0, 0, 0], ["Sr", "4i", 0.096, 0, 0.3922], ["Sr", "4i", 0.2443, 0, 0.8263], ["Sn", "4i", 0.3814, 0, 0.3898], ["Sn", "4i", 0.4503, 0, 0.163]]}}, "notes_on_the_results": {"notes": ["Another structure of this formula, one built by analogy with a form of Sr₅Pb₄, in space group Pnma, lies 16 meV per atom above the crystal.", "The relaxed crystal is itself among the listed phases, one from Alexandria.", "No moments survive from a start with parallel spins.", "It has no gap, as the valence and conduction bands overlap, by at least 0.50 eV.", "With spin–orbit coupling it has no gap, as the valence and conduction bands overlap by at least 0.47 eV. Without it there is none, as they overlap by at least 0.50 eV. The two overlaps come from different k-points, so a change in them needn't all be the coupling's."]}, "run_times": {"relaxation_and_ground_state": ["The learned potential PET-MAD, first guess at the structure, which DFT may not use (9 atoms): 11 s on 4 vCPUs (AMD EPYC).", "r²SCAN single point, 2 runs (9 atoms): 15 s (120 k-points, light settings) and 17 s (30 k-points, spin-polarised) on 4 vCPUs (AMD EPYC).", "r²SCAN single point (9 atoms, 120 k-points, spin-polarised, light settings): 7 s on 16 vCPUs (AMD EPYC).", "r²SCAN relaxation, 2 runs (9 atoms): 15 s (128 k-points, 6 steps) and 16 s (288 k-points, 4 steps) on 16 vCPUs (AMD EPYC).", "r²SCAN single point with band energies, 3 runs (9 atoms, 144 k-points): from 7 s (bands at 33 k-points) to 15 s (bands at 218 k-points) on 16 vCPUs (AMD EPYC), summing to 32 s.", "r²SCAN single point with density of states (9 atoms, 64 k-points, 512-point k-mesh for the density of states): 11 s on 16 vCPUs (AMD EPYC).", "r²SCAN+SOC single point with density of states (9 atoms, 64 k-points, 512-point k-mesh for the density of states): 33 s on 16 vCPUs (AMD EPYC).", "r²SCAN+SOC single point with band energies (9 atoms, 64 k-points, bands at 14 k-points): 15 s on 16 vCPUs (AMD EPYC).", "Together these used 37 vCPU-minutes."]}}